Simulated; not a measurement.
{"material": "amorphous In₃₈Sn₃₅Zn₂₇ oxide", "nominal_atomic_percent": {"In": 14.96, "O": 60.63, "Sn": 13.78, "Zn": 10.63}, "how_its_cells_were_made": "The learned potential PET-MAD-S 1.6 cooled 6 melts of about 102 atoms (starting temperature 3000 to 4100 K) at 65 to 800 K/ps, with its pressure corrected to DFT's, to 45% of their starting temperature, and then to 300 K in a few ps. VASP, in r²SCAN+rVV10 without spin, then relaxed each glass's atoms and volume at 0 K. Springs kept the hot anions from pairing. So fast a quench leaves more disorder than a real glass has, and the composition may really crystallise or unmix.", "cell": "Number 3 of 6. One cell's values scatter about the glass's.", "atoms_in_the_cell": {"In": 16, "O": 62, "Sn": 14, "Zn": 10}, "structure": {"method": "A learned potential's quench, last relaxed in r²SCAN+rVV10 by our DFT code.", "cubic_cell_side_angstrom": 10.907, "positions_angstrom": {"In": [[8.13, 5.09, 9.52], [2.84, 6.27, 5.05], [2.5, 6.83, 8.22], [9.03, 9.65, 4.22], [4.55, 8.62, 3.23], [0.29, 0.93, 6.46], [0.74, 3.47, 3.82], [5.97, 10.88, 8.13], [2.51, 0.89, 3.36], [3.95, 10.44, 0.39], [3.23, 1.71, 8.9], [8.7, 5.33, 5.67], [5.24, 7.89, 9.32], [3.22, 9.55, 6.35], [8.21, 2.45, 7.41], [5.57, 4.94, 7.51]], "O": [[10.59, 2.14, 10.85], [1.25, 5.03, 8.13], [9.1, 7.08, 9.19], [7.69, 8.9, 5.6], [10.29, 4.67, 10.13], [5.05, 9.02, 5.36], [5.55, 4.01, 5.47], [0.49, 4.69, 1.9], [6.64, 8.96, 8.2], [9.46, 0.68, 5.28], [1.33, 10.19, 7.19], [10.38, 5.07, 4.47], [6.86, 2.89, 3.22], [4.08, 0.52, 7.09], [9.1, 4.55, 7.7], [8.43, 3.25, 5.53], [0.12, 9.4, 4.56], [4.44, 3.45, 2.73], [7.33, 5.89, 4.08], [3.11, 5.37, 1.32], [10.05, 1.77, 8.12], [1.09, 7.7, 9.76], [6.72, 3.45, 8.54], [9.05, 5.66, 1.56], [4.65, 6.56, 4.05], [5.48, 9.17, 10.86], [5.0, 0.94, 9.7], [6.11, 5.76, 1.72], [4.93, 3.47, 10.86], [1.74, 2.51, 2.28], [3.64, 6.63, 10.04], [10.53, 10.07, 10.32], [7.96, 3.57, 0.08], [1.54, 2.3, 7.75], [9.78, 2.63, 2.77], [2.29, 4.32, 5.01], [9.29, 7.72, 3.29], [3.52, 8.82, 8.39], [7.63, 0.98, 9.05], [6.62, 8.49, 2.9], [1.1, 10.68, 2.13], [3.95, 6.05, 6.97], [9.61, 9.55, 7.71], [9.84, 7.07, 6.53], [1.51, 7.0, 3.49], [0.35, 7.64, 1.31], [5.03, 10.42, 2.3], [2.82, 9.73, 4.13], [8.27, 8.39, 0.74], [2.25, 3.13, 10.19], [7.1, 6.44, 6.79], [6.59, 1.14, 6.37], [4.09, 3.21, 7.53], [1.35, 1.72, 4.89], [6.19, 5.99, 9.43], [2.97, 8.52, 1.59], [2.28, 0.14, 10.17], [3.78, 1.39, 1.39], [1.95, 7.7, 6.33], [6.78, 1.03, 0.99], [4.5, 1.19, 4.3], [7.5, 0.18, 3.59]], "Sn": [[10.0, 8.19, 10.64], [10.6, 6.24, 2.87], [8.28, 8.11, 7.4], [6.51, 2.28, 10.32], [2.22, 6.95, 0.55], [3.13, 3.35, 1.11], [5.51, 1.53, 2.51], [9.79, 3.71, 1.03], [8.45, 1.94, 4.06], [4.85, 2.17, 5.98], [0.42, 3.2, 9.22], [1.32, 8.94, 3.02], [5.74, 4.74, 3.51], [7.67, 6.97, 2.21]], "Zn": [[9.39, 0.09, 9.03], [5.07, 5.4, 0.13], [2.3, 3.89, 6.84], [10.49, 5.94, 8.02], [0.19, 8.64, 6.39], [0.67, 0.6, 0.48], [6.26, 7.39, 5.22], [1.56, 9.64, 9.06], [6.39, 10.4, 5.11], [6.81, 9.83, 1.28]]}}, "density": {"method": "The volume that VASP's r²SCAN+rVV10 gave after the learned potential's quench.", "known_error": "It was 4% from the measured density (root mean square) in 45 oxide glasses and dense films.", "g_per_cm3": 6.58}, "thermal_conductivity": {"method": "Calculated by the harmonic theory of Allen and Feldman, in r²SCAN+rVV10 without spin, by our plane-wave PAW DFT code. That relaxed the cell's atoms again at its volume, to 0.003 eV/Å, and found its force constants by perturbation theory, at 500 eV and Γ. They were interpolated to 4×4×4 wavevectors, with the long-ranged forces of the Born charges. A mode's diffusivity sums its couplings to the others by the heat flux, and we gave that sum's delta function a Gaussian's standard deviation of 0.98 meV, which is four spacings of the lower half of the modes. The modes have Bose–Einstein statistics, and the structure is frozen at every temperature. Anharmonicity, the long free paths of sound waves, any electrons' heat and a film's interfaces are left out.", "known_error": "It usually reads low, and it failed its check on films. For about 55 bulk oxide glasses at room temperature, it gave a median 0.8 of the measured value, and 0.65 to 1.1 for eight in ten. About a quarter of those were measured as diffusivities, which we multiplied by our own heat capacities. For 19 oxide and nitride films the median was 0.8 too, but that range was 0.5 to 1.6, and it predicted the changes between one laboratory's films no better than assuming none. In–Zn and In–Ga–Zn oxides read 0.45 to 0.75, and no oxide of Hf or Zr could be checked. Other temperatures are nearly unchecked, and the cold values can be much lower still, as Si₃N₄'s was at 100 K.", "at_300_k_w_per_m_k": 0.83, "along_x_y_and_z_at_300_k_w_per_m_k": [0.849, 0.855, 0.787], "by_temperature_w_per_m_k": {"100 K": 0.464, "150 K": 0.612, "200 K": 0.713, "250 K": 0.782, "300 K": 0.83, "400 K": 0.888, "500 K": 0.919, "600 K": 0.937}}, "dielectric_response": {"method": "Perturbation theory in r²SCAN+rVV10 by our DFT code, on a shifted 2×2×2 mesh, with the ions' part from the harmonic modes at Γ. One soft mode can dominate that part in a cell.", "known_error": "These weren't themselves checked against measurements. In 356 oxide cells both constants were a median 2% above those of a method in VASP, whose static constant erred by about 25% against measured oxides. That one was 1.6 to 1.8 times too high for five of nine films with much La or Zr, and only 0.4 to 0.6 of the four highest measured constants, those of Nb₂O₅, SrTa₂O₆, LaLuO₃ and a bismuth borate.", "electronic_dielectric_constant": 4.42, "static_dielectric_constant": 15.5, "mean_born_charges_e": {"In": 3.3, "O": -2.12, "Sn": 4.04, "Zn": 2.21}}, "notes_on_the_results": {"remarks": ["3 of the 6 melts showed Bragg peaks at first, and ended amorphous only when cooled again, faster."]}, "run_times": ["r²SCAN+rVV10 relaxation, perturbation theory with a field and Allen–Feldman sums in our DFT code (102 atoms): 596 s on 16 vCPUs (AMD EPYC)."]}